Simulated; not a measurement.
{"formula": "Hf", "space_group": "P6_3/mmc", "property": "optical response and colour of a metal", "method": {"name": "r²SCAN", "program": "dft", "known_error": "In our tests on 21 metals, its reflectance near 633 nm missed the measured one by 4 percentage points in the median, but by 19 to 28 in copper, TiN and AuAl₂, and in an earlier test by 38 in VN."}, "notes": ["The spectrum is that of independent particles, without local fields or spin–orbit coupling. The free electrons' damping isn't calculated, but taken as 0.1 eV. The transitions between bands are smeared by 0.1 eV, and their lifetimes, which would smooth peaks and dips, are left out.", "A reflectance is a flat surface's at normal incidence, and the colour is that of its mirror reflection in daylight. They and ε are means over polarisations. The film is free-standing and has that mean ε, and the sunlight is AM1.5G. The sphere is far smaller than the wavelength, and a value for a range is a mean over photon energy. The dip is the lowest clear local minimum from 390 to 750 nm, and its place is only rough.", "The lowest plasmon is taken as the first energy at which ε₁ rises through zero with an ε₂ under 2, or under 5 if that zero is sharp. The strongest peak of energy loss can lie far higher. Over 8 eV ε₁ often grazes zero, so the plasmon can be many eV wide, and another zero could have counted. Its energy hasn't been tested against measurement."], "caution": "The crystal's structure or ground state is in some doubt; see the notes after the results.", "structure": {"cell": {"a": 3.198, "c": 5.047}, "sites": [["Hf", "2c", "1/3", "2/3", 0.25]], "relaxed_in": "r²SCAN", "starting_structure": "a measured one from the Crystallography Open Database"}, "values": {"unscreened_plasma_energy_of_free_electrons_eV": 4.28, "least_unscreened_plasma_energy_over_polarisations_eV": 4.21, "polarisation_of_plasmon_and_onset": "none, as they are those of the mean ε", "lowest_plasmon_eV": 9.27, "interband_onset_eV": null, "reflectance_percent": {"450 nm": 57, "550 nm": 58, "633 nm": 53, "650 nm": 53}, "permittivity_at_633_nm": {"ε1": 7.1, "ε2": 26}, "dip_in_reflectance": {"wavelength_nm": 740, "reflectance_percent": 52}, "interband_ε2": {"0.5 eV": 5.8, "0.75 eV": 28, "1 eV": 46, "1.25 eV": 29, "1.5 eV": 24, "2 eV": 26, "3 eV": 17, "5 eV": 6.4}, "colour_CIELAB": {"L*": 80, "a*": -5, "b*": 0, "C*": 5}, "sunlight_absorbed_by_an_opaque_piece_percent": 43, "daylight_through_a_10_nm_film_percent": 17, "width_of_hyperbolic_range_eV": 0.0, "absorption_of_a_small_sphere_in_water_um2_per_um3": {"400 to 700 nm": 12, "700 to 1350 nm": 4.5}, "mean_interband_ε2_from_800_to_2500_nm": 29}, "ground_state": {"method": "r²SCAN", "program": "dft", "energy_above_hull_meV_per_atom": 0, "magnetic_order": "none"}, "notes_on_the_results": {"notes": ["The free electrons' plasma energy is 4.28 eV (4.2 across c and 4.4 along c). The mean ε₁ first rises through zero at 0.59 eV, but with an ε₂ of 21 that is too damped to count as a plasmon. The lowest zero that is sharp, or has little loss, is the plasmon at 9.27 eV.", "Up to 8 eV, the mean ε₂ of the transitions between bands has local peaks of 48 at 1.0 eV and 28 at 2.1 eV. It is already over 1 at 0.3 eV, the lowest energy that is looked at, so no onset is given. A clear window, in which it stays under 1 just above the plasmon, is looked for only where the plasmon lies under 5 eV.", "At 633 nm, by axis, ε is 6.7 + 19i across c and 7.9 + 41i along c. Depending on the polarisation, it reflects 48% across c and 62% along c, a contrast of 14 points.", "The absorption of a small sphere of it in water has no strong, clear peak between 0.5 and 5 eV, but rises to 83 μm² per μm³ by 5 eV. The sphere's plasmon needs ε₁ near −3.5 and a small ε₂.", "From 0.96 eV to 1.55 eV, ε₁ is negative for one polarisation and positive for another, and that is the widest of several such stretches. But to count as hyperbolic it has to be larger in size than ε₂ in both, and no such range is 0.05 eV wide. Within that stretch it comes nearest at 1.08 eV, where ε is 11 + 29i across c and −24 + 62i along c.", "The remaining notes are on the crystal's structure and ground state.", "Learned potentials relaxed some other structures of this formula and put them higher, and DFT didn't calculate them, so one may still be lower."]}, "run_times": {"this_property": ["r²SCAN single point with independent-particle optics (2 atoms, 1,764 k-points, 24 empty bands): 61 s on 4 vCPUs (AMD EPYC)."]}}